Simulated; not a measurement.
{"formula": "Ga3AlAs4", "space_group": "P-43m", "property": "point defect", "of": {"defect": "Ga on Al's site"}, "method": {"name": "r²SCAN supercell at one k-point, searched from several starting structures in PBEsol, corrected for its size, and set against HSE06's band edges, with the energies of the states that are stable or nearly so from a larger supercell of 96 atoms", "program": "VASP 6.6.1, with our DFT code for the band edges and the permittivity, and pydefect 0.10.1 for the correction", "known_error": "This sort of defect wasn't checked systematically, but donors' levels deeper than 0.1 eV were 0.4 eV from measured ones on average, and anion vacancies' 0.6 eV; formation energies were 0.5 eV off for Schottky and Frenkel pairs, nearly all in halides, and a like calculation of neutral oxygen vacancies was 0.8 eV off; those tests had no larger supercell."}, "notes": ["Charges from +2 to −2 were calculated, in a supercell of 48 atoms whose images lie 9.8 Å apart. There, at one mean-value k-point, away from Γ, VASP relaxed twelve defect structures with PBEsol, and then, with r²SCAN, the best at each charge that the defect held. A relaxation stops, often at its first step in the second functional, once it is predicted to gain under 4 meV more in the first or 8 meV in the second, and that gain is counted. One that runs out of steps may have up to 50 meV left. The size correction (after Kumagai and Oba) uses a static permittivity of 12.6.", "An electron that might trap itself beside it wasn't sought. Only the nearest neighbours are listed, so longer bonds may be left out.", "The remaining notes are on the crystal's structure and ground state.", "The gap in r²SCAN is typically 20 to 30% too narrow, by our tests."], "values": {"host_band_gap_eV": 1.66, "stable_charges": [0], "transition_levels": [], "formation_energy_with_fermi_level_at_valence_band_top_eV": {"0": -0.03}, "formation_energy_with_fermi_level_in_mid_gap_eV": -0.03, "growth_for_these_energies": {"favours_the_defect": "most", "chemical_potentials_from_elements_at_0_K_eV": {"Ga": 0.0, "Al": -0.34}, "in_equilibrium_with": ["solid GaAs from the Materials Project"]}}, "structure": {"cell": {"a": 5.671}, "sites": [["Ga", "3c", 0, 0.5, 0.5], ["Al", "1a", 0, 0, 0], ["As", "4e", 0.2498, 0.2498, 0.2498]], "relaxed_in": "r²SCAN", "starting_structure": "an ordered model of a disordered alloy, made by putting other elements into a structure from the Materials Project or the Crystallography Open Database and relaxing it with the learned potential PET-OMat"}, "ground_state": {"method": "r²SCAN", "program": "our DFT code", "energy_above_hull_meV_per_atom": 3, "magnetic_order": "none"}, "notes_on_the_results": {"notes": ["Aligned by the mean electrostatic potential, HSE06's valence-band top lies 0.18 eV below r²SCAN's, and its conduction-band bottom 0.20 eV above r²SCAN's, whose gap is 1.28 eV with the supercell's settings. Unless it is said below, a deep level stays put while those edges move, so its depth changes by that edge's shift.", "With r²SCAN, VASP also relaxed the states that are stable or nearly so in a larger supercell, of 96 atoms whose images lie 13.9 Å apart, and corrected them likewise. That changed their energies by +0.01 eV at 0. The results include those changes, while the structures and any other state's energy are the first cell's. Counting from the valence-band top, the first cell alone gave no level in the gap.", "The defect is neutral at every Fermi level, with no level in the gap.", "At a charge of 0, it has 4 As at 2.45 Å, where Al had 4 As at 2.45 Å.", "These energies put the crystal 3 meV per atom above its competing phases of other formulas, which is within the functional's error, so it is taken as level with them, which narrows the chemical potentials' range or fixes them.", "When neutral it costs about nothing, so it mixes freely with the host."]}, "run_times": {"this_property": ["Our DFT code, r²SCAN single point (8 atoms, 54 k-points): 5 s on 4 vCPUs (AMD EPYC).", "Our DFT code, HSE06 single point with band energies (8 atoms, 5×5×5 k-mesh, bands at 1 k-point): 34 s on 16 vCPUs (AMD EPYC).", "Our DFT code, r²SCAN single point with band energies (8 atoms, 5×5×5 k-mesh, bands at 4 k-points): 5 s on 4 vCPUs (AMD EPYC).", "Our DFT code, r²SCAN DFPT Γ-point phonons, permittivity and Born charges with their ground state (8 atoms, 128 k-points, 432-point k-mesh for the density and further k-points of its own for the field's response): 35 s on 16 vCPUs (AMD EPYC).", "pydefect, finite-size charge corrections, 11 runs: 2 to 3 s each on 4 vCPUs (AMD EPYC), summing to 26 s.", "Its runs, timed or not, include those on the perfect crystal, and any on an element, but not those behind its hull of competing phases."]}}